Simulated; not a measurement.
{"formula": "CoMnO4", "space_group": "C2/c", "property": "a calculation that gave no result", "of": {"calculation": "magnetocrystalline anisotropy", "settings": {"functional": "r2SCAN", "self-consistent": false}}, "method": {"name": "magnetocrystalline anisotropy, for the crystal as relaxed in r²SCAN+U (U = 2.3 eV on Co and 1.7 eV on Mn)", "program": "dft"}, "notes": ["The remaining notes are on the crystal's structure and ground state.", "In our tests on oxides, the gap in r²SCAN with a U missed measured ones by 0.5 eV on average, and was about as often too wide as too narrow.", "r²SCAN+U can choose the wrong magnetic order, or give one to a crystal that really has none.", "With a U, an order of the d orbitals can distort a crystal far more than it really does."], "structure": {"cell": {"a": 7.929, "b": 7.902, "c": 5.622, "beta": 133.99}, "sites": [["Co", "4a", 0, 0, 0], ["Mn", "4c", 0.25, 0.25, 0], ["O", "8f", 0.0044, 0.2358, 0.5301], ["O", "8f", 0.2183, 0.0111, 0.9699]], "relaxed_in": "r²SCAN+U (U = 2.3 eV on Co and 1.7 eV on Mn)", "starting_structure": "a calculated one from the Materials Project"}, "ground_state": {"method": "r²SCAN+U", "program": "dft", "energy_above_hull_meV_per_atom": 152, "magnetic_order": "antiferromagnetic"}, "notes_on_the_results": {"notes": ["The anisotropy is not settled, since the spins' response to spin–orbit coupling comes out unstable. An unstable response may be the method's fault, or the calculated collinear order may be no minimum.", "The remaining notes are on the crystal's structure and ground state.", "The crystal's relaxation began in space group Imma with 12 atoms in the primitive cell, and didn't keep that symmetry.", "Another structure of this formula, one from the Materials Project in space group Cmmm, lies 48 meV per atom below the crystal."]}, "run_times": {"this_calculation": ["r²SCAN single point with force-theorem magnetic anisotropy, stopped by an error, 3 runs (24 atoms, 32 k-points, spin-polarised): 38 s to 1.8 min each on 16 vCPUs, summing to 4.0 min."]}}